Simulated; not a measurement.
{"material": "amorphous Si₄₂N₃₅H₂₃ at 2.465 g/cm³", "family": "covalent amorphous films", "design": {"base": "Si", "second": "N", "second_percent": 35, "third": "H", "third_percent": 23, "fourth": null, "fourth_percent": 0, "packing": 94}, "nominal_atomic_percent": {"H": 23.0, "N": 35.0, "Si": 42.0}, "method": "One cell of this glass, which learned potentials quenched from the melt and DFT then relaxed. One cell's values scatter about the glass's. Springs hindered gas molecules from forming while it was hot, and where there is Si they also hinder any O from bonding to C or H. The density is an input. So fast a quench leaves far more dangling bonds than a real film has, and the composition may really crystallise or unmix. VASP then calculated the cells in r²SCAN+rVV10 at one k-point, without spin. A cell counts as relaxed if no force is over 0.15 eV/Å. A learned potential proposes how the ions follow a strain or a field, and directions in which it slides are pinned. That can leave one cell's modulus a fifth too high. The moduli are Voigt's averages, an upper bound. Neighbours are counted within 0.4 Å of the sum of their covalent radii but not across four-membered rings, and their means are over the atoms other than hydrogen. The mean bond length averages each kind of bond's median, and leaves out bonds to hydrogen. The formation energy is from the elements' crystals and molecules, whose runs had their own cutoff and k-meshes, with no correction. The electrons' responses are plain r²SCAN's. The spectrum is of independent electrons on a finer mesh, with the empty bands raised by HSE06's shift. The index is at 633 nm, from ε∞ in a finite field, with that spectrum's dispersion. A defect's absorption can pull a cell's index below √ε∞.", "check_against_measurements": {"summary": "Against measurements on deposited films, at their measured densities, this method's mean error, and its root-mean-square error in a change, were: Young's modulus 15% high and 31% (9 cases, and 4 with no value); index 31% high and 76% (10 cases, and 7 with no value); dielectric constant κ 4% low and 23% (13 cases, and 1 with no value). Over amorphous materials of all sorts, they were 1% high and 2% for 50 bond lengths, and 1% high and 13% for 53 coordination numbers. The index did no better than predicting no change. No formation energy or thermal conductivity was compared.", "properties": {"Young's modulus": {"bar": "missed, with an error in a change of 31%, against a bar of 22% and 143% for predicting no change", "least_change_taken_as_resolved": "37%"}, "dielectric constant κ": {"bar": "missed, with an error in a change of 23%, against a bar of 15% and 40% for predicting no change", "least_change_taken_as_resolved": "27%"}, "mean bond length": {"bar": "missed, with an error in a change of 2.7% among films, against a bar of 2% and 22% for predicting no change", "least_change_taken_as_resolved": "4%"}, "mean coordination number": {"bar": "missed, with an error in a change of 13% (15% among films), against a bar of 10% and 69% for predicting no change", "least_change_taken_as_resolved": "17%"}}, "failed": {"refractive index": "an error in a change of 76%, against a bar of 3.5% and 18% for predicting no change"}}, "atoms_in_the_cell": {"H": 27, "N": 41, "Si": 50}, "density_g_per_cm3": 2.465, "youngs_modulus_gpa": 145.881, "mean_coordination": 3.582, "mean_bond_length_angstrom": 1.864, "formation_energy_ev_per_atom": -0.605, "pressure_gpa": -1.998, "bulk_modulus_gpa": 100.129, "shear_modulus_gpa": 58.019, "hse06_gap_between_levels_at_gamma_ev": 1.107, "failures": ["It gave no response to a field. Its ε∞ was very uneven or far too large, as a level in the gap can make it, and is left out."], "structure_from_the_learned_potential": {"cubic_cell_side_angstrom": 11.055, "positions_angstrom": {"H": [[0.365, 10.685, 6.758], [11.035, 1.845, 4.203], [0.461, 9.824, 4.143], [3.931, 4.134, 4.258], [6.179, 2.77, 6.346], [9.228, 0.386, 4.174], [1.93, 0.486, 5.826], [10.958, 3.463, 2.474], [8.516, 2.685, 5.267], [10.009, 0.223, 8.582], [10.58, 8.983, 7.502], [4.819, 8.544, 7.344], [6.621, 2.619, 8.64], [5.46, 4.185, 8.176], [3.218, 7.767, 1.161], [4.131, 3.959, 6.29], [5.648, 9.19, 9.239], [9.15, 1.951, 1.302], [6.647, 2.212, 2.794], [9.043, 4.644, 3.604], [3.553, 1.416, 7.257], [2.998, 4.557, 1.518], [2.547, 8.556, 7.312], [0.927, 9.723, 9.577], [5.228, 6.362, 8.195], [4.148, 9.244, 10.977], [10.838, 5.501, 1.662]], "N": [[6.66, 10.817, 4.284], [3.713, 6.938, 5.62], [10.745, 2.374, 10.417], [1.83, 5.501, 4.071], [4.158, 5.434, 10.457], [0.134, 6.79, 8.677], [1.983, 3.139, 5.783], [2.757, 10.862, 2.882], [9.594, 10.733, 0.187], [4.421, 1.62, 1.576], [1.407, 1.107, 8.674], [10.66, 4.803, 5.705], [9.186, 6.983, 6.743], [2.445, 8.218, 3.522], [0.698, 9.327, 1.631], [7.332, 0.31, 9.499], [4.46, 6.425, 2.976], [2.27, 2.6, 3.173], [8.7, 9.101, 5.23], [0.912, 7.153, 6.103], [10.681, 7.417, 3.714], [5.051, 9.124, 2.489], [8.251, 0.474, 6.62], [7.984, 8.8, 2.653], [2.596, 2.879, 10.591], [4.369, 9.593, 5.087], [0.452, 1.012, 1.749], [7.724, 9.046, 7.948], [2.445, 0.142, 0.078], [6.661, 2.532, 0.176], [4.697, 1.224, 9.716], [2.684, 6.086, 8.096], [3.336, 10.145, 8.685], [4.193, 1.31, 4.737], [7.61, 8.84, 10.838], [5.66, 0.064, 7.13], [1.413, 5.341, 10.585], [6.891, 0.002, 1.352], [0.933, 3.9, 8.325], [10.549, 2.122, 6.813], [6.496, 7.416, 5.874]], "Si": [[7.305, 5.707, 9.536], [8.482, 4.002, 8.176], [8.105, 8.006, 9.371], [5.52, 4.049, 6.717], [7.286, 10.746, 7.859], [8.807, 2.155, 6.633], [10.39, 9.158, 0.552], [2.832, 4.535, 0.071], [6.661, 5.683, 5.52], [9.064, 5.293, 6.385], [4.036, 6.515, 9.071], [10.301, 7.448, 10.039], [1.613, 10.806, 1.56], [5.656, 5.137, 3.173], [7.963, 8.163, 6.472], [0.589, 2.238, 2.92], [10.742, 7.562, 7.236], [6.351, 1.735, 9.751], [3.561, 1.5, 0.016], [2.483, 3.913, 4.298], [0.012, 0.71, 7.686], [7.844, 10.552, 10.99], [8.254, 10.766, 5.034], [4.9, 8.144, 5.945], [6.614, 9.916, 2.703], [3.122, 6.704, 4.004], [6.18, 1.599, 1.55], [2.471, 7.201, 6.798], [3.497, 1.373, 3.062], [0.497, 3.532, 6.651], [5.273, 11.042, 5.334], [1.191, 2.609, 9.543], [8.127, 5.812, 3.715], [4.252, 8.851, 9.557], [8.964, 7.981, 3.895], [1.277, 5.519, 8.877], [4.606, 7.626, 1.651], [9.699, 3.765, 10.175], [3.64, 9.481, 3.492], [4.374, 0.358, 8.256], [1.97, 10.755, 9.532], [7.709, 3.94, 0.165], [7.373, 5.755, 1.491], [0.783, 8.674, 3.273], [2.839, 1.633, 5.83], [10.242, 1.248, 0.602], [8.383, 7.994, 1.141], [0.393, 6.155, 4.813], [5.583, 6.24, 0.044], [10.842, 5.55, 0.183]]}}, "structure_relaxed_by_dft": {"cubic_cell_side_angstrom": 11.055, "positions_angstrom": {"H": [[0.359, 10.687, 6.714], [0.272, 1.301, 4.333], [0.501, 9.816, 4.182], [3.956, 4.111, 4.282], [5.941, 2.868, 6.444], [9.24, 0.405, 4.109], [1.979, 0.458, 5.917], [10.787, 3.226, 2.982], [8.491, 2.673, 5.182], [9.996, 0.226, 8.552], [10.617, 9.007, 7.471], [4.778, 8.559, 7.352], [6.623, 2.642, 8.61], [5.248, 4.096, 8.389], [3.24, 7.729, 1.186], [4.002, 4.228, 6.432], [5.656, 9.252, 9.2], [9.169, 1.977, 1.319], [6.667, 2.202, 2.803], [8.957, 4.696, 3.638], [3.61, 1.476, 7.264], [2.988, 4.53, 1.527], [2.513, 8.615, 7.296], [0.913, 9.714, 9.57], [5.239, 6.341, 8.148], [4.123, 9.239, 10.969], [10.832, 5.322, 1.621]], "N": [[6.664, 10.815, 4.241], [3.701, 6.965, 5.637], [10.76, 2.38, 10.402], [1.847, 5.508, 4.073], [4.14, 5.461, 10.463], [0.116, 6.786, 8.678], [1.968, 3.125, 5.765], [2.776, 10.871, 2.865], [9.606, 10.738, 0.203], [4.428, 1.622, 1.562], [1.395, 1.11, 8.638], [10.655, 4.812, 5.675], [9.202, 6.983, 6.693], [2.466, 8.213, 3.513], [0.702, 9.335, 1.638], [7.36, 0.343, 9.473], [4.52, 6.399, 3.037], [2.263, 2.588, 3.177], [8.681, 9.113, 5.177], [0.909, 7.134, 6.109], [10.69, 7.427, 3.711], [5.064, 9.106, 2.485], [8.247, 0.506, 6.568], [7.994, 8.814, 2.576], [2.615, 2.882, 10.557], [4.38, 9.607, 5.081], [0.476, 1.022, 1.738], [7.769, 9.08, 7.907], [2.438, 0.158, 0.049], [6.655, 2.551, 0.169], [4.718, 1.21, 9.705], [2.69, 6.144, 8.123], [3.339, 10.144, 8.675], [4.197, 1.307, 4.731], [7.591, 8.873, 10.784], [5.676, 0.06, 7.11], [1.4, 5.319, 10.576], [6.882, 0.011, 1.317], [0.943, 3.912, 8.301], [10.539, 2.135, 6.782], [6.494, 7.423, 5.897]], "Si": [[7.318, 5.747, 9.547], [8.427, 3.997, 8.123], [8.113, 8.013, 9.335], [5.393, 4.184, 6.911], [7.326, 10.769, 7.833], [8.793, 2.196, 6.569], [10.41, 9.163, 0.534], [2.834, 4.54, 0.068], [6.633, 5.665, 5.571], [9.047, 5.282, 6.355], [4.078, 6.511, 9.073], [10.31, 7.458, 10.055], [1.629, 10.808, 1.541], [5.706, 5.082, 3.351], [7.976, 8.168, 6.44], [0.605, 2.035, 3.098], [10.737, 7.568, 7.231], [6.368, 1.759, 9.736], [3.573, 1.503, 11.052], [2.492, 3.914, 4.285], [11.048, 0.717, 7.642], [7.851, 10.564, 10.964], [8.267, 10.784, 4.984], [4.907, 8.153, 5.95], [6.621, 9.914, 2.659], [3.149, 6.698, 4.022], [6.195, 1.613, 1.543], [2.461, 7.239, 6.805], [3.512, 1.393, 3.055], [0.483, 3.543, 6.63], [5.295, 11.051, 5.311], [1.203, 2.616, 9.516], [8.053, 5.885, 3.612], [4.283, 8.852, 9.554], [8.953, 7.989, 3.842], [1.282, 5.532, 8.87], [4.625, 7.575, 1.7], [9.659, 3.736, 10.122], [3.652, 9.484, 3.486], [4.413, 0.322, 8.26], [1.959, 10.757, 9.501], [7.678, 3.989, 0.089], [7.436, 5.771, 1.429], [0.806, 8.678, 3.282], [2.856, 1.63, 5.843], [10.256, 1.266, 0.608], [8.369, 7.964, 1.054], [0.395, 6.158, 4.796], [5.6, 6.26, 0.062], [10.816, 5.509, 0.148]]}}, "run_times": ["melt and quenches on learned NEPs in LAMMPS, and an anneal on PET-MAD-S 1.6, 6 runs (117 to 118 atoms): 6,248 to 6,514 s each on 4 vCPUs (AMD EPYC).", "r²SCAN+rVV10 relaxation in VASP, 6 runs (117 to 118 atoms): 460 to 1,961 s each on 16 vCPUs (AMD EPYC, Intel Xeon).", "r²SCAN response to a field in VASP, 4 runs (117 to 118 atoms): 1,190 to 2,591 s each on 16 vCPUs (AMD EPYC).", "r²SCAN+rVV10 force constants in VASP, 4 runs (117 to 118 atoms): 735 to 1,299 s each on 16 vCPUs (AMD EPYC).", "r²SCAN+rVV10 elastic constants in VASP, 5 runs (117 to 118 atoms): 736 to 1,708 s each on 16 vCPUs (AMD EPYC).", "HSE06 levels in VASP, 4 runs (117 to 118 atoms): 115 to 159 s each on 16 vCPUs (AMD EPYC, Intel Xeon).", "r²SCAN optical spectrum in VASP, 4 runs (117 to 118 atoms): 340 to 727 s each on 16 vCPUs (AMD EPYC, Intel Xeon).", "r²SCAN+rVV10 elastic constants in VASP, with no result: 473 s on 16 vCPUs (AMD EPYC)."]}